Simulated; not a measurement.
{"formula": "CsAcCoO4", "space_group": "P2_1/m", "property": "magnetic ordering temperature, exchange couplings and magnons", "method": {"name": "r²SCAN+U (U = 2.3 eV on Co) fit to collinear orders' energies, with a classical Monte Carlo", "program": "The DFT code and UppASD 6.0.2", "known_error": "On oxides and fluorides with a U it was mostly too low, and came within a quarter of the measured ordering temperature for 7 of 9 in our first test but only 1 of 11 in a second, where it gave 0.1 to 2 times the measured one, and it was far too high for a ferromagnetic iodide."}, "notes": ["These values belong to the calculated collinear order, which may well not be the real one, and another order would have others.", "The couplings are from the energies of collinear orders, with the relaxed crystal held. 21 runs were made, in cells of up to 28 atoms. The k-meshes have 18 to 36 points.", "The model leaves out anisotropy, which can hold a collinear order against a small gain.", "The Curie–Weiss temperature is much rougher than an ordering temperature, and can have the wrong sign where couplings compete.", "A coupling's neighbours are the number of such pairs that an atom of its first site has, on average.", "With the same couplings, quantum spins S would have mean-field and Curie–Weiss temperatures (S + 1)/S times as large as these classical ones.", "With a U the couplings and magnons may still be too strong. Classical spins order too low, which can hide that in the temperature.", "The values leave out spin–orbit coupling.", "The remaining notes are on the crystal's structure and ground state.", "In our tests on oxides, the gap in r²SCAN with a U missed measured ones by 0.5 eV on average, and was about as often too wide as too narrow.", "r²SCAN+U can choose the wrong magnetic order, or give one to a crystal that really has none."], "caution": "Some of these results are doubtful; see the notes after them.", "structure": {"cell": {"a": 6.199, "b": 5.858, "c": 8.138, "beta": 106.1}, "sites": [["Cs", "2e", 0.2219, 0.25, 0.4328], ["Co", "2e", 0.728, 0.25, 0.8322], ["Ac", "2e", 0.2655, 0.25, 0.9435], ["O", "2e", 0.9105, 0.25, 0.6982], ["O", "2e", 0.9112, 0.25, 0.0465], ["O", "4f", 0.4602, 0.5126, 0.1821]], "relaxed_in": "r²SCAN+U (U = 2.3 eV on Co)", "starting_structure": "a calculated one from the Alexandria database"}, "values": {"neel_temperature_K": null, "mean_field_temperature_K": null, "curie_weiss_temperature_K": -12, "model_keeps_the_order": false, "magnon_bandwidth_meV": null, "mean_spins_with_what_they_induce_μB": {"Co": 5.0}, "chief_couplings": [{"pair": "Co–Co", "distance_Å": 4.72, "neighbours": 2, "spins": "half opposed", "J_meV": 2.8}, {"pair": "Co–Co", "distance_Å": 5.32, "neighbours": 2, "spins": "half opposed", "J_meV": -1.59}, {"pair": "Co–Co", "distance_Å": 5.86, "neighbours": 2, "spins": "opposed", "J_meV": -3.14}, {"pair": "Co–Co", "distance_Å": 6.11, "neighbours": 2, "spins": "half opposed", "J_meV": -0.03}, {"pair": "Co–Co", "distance_Å": 6.2, "neighbours": 2, "spins": "parallel", "J_meV": 0.47}, {"pair": "Co–Co", "distance_Å": 7.7, "neighbours": 2, "spins": "half opposed", "J_meV": -0.07}, {"pair": "Co–Co", "distance_Å": 8.14, "neighbours": 2, "spins": "parallel", "J_meV": -0.03}, {"pair": "Co–Co", "distance_Å": 8.76, "neighbours": 2, "spins": "parallel", "J_meV": 0.06}]}, "ground_state": {"method": "r²SCAN+U", "program": "dft", "energy_above_hull_meV_per_atom": 74, "magnetic_order": "antiferromagnetic"}, "notes_on_the_results": {"notes": ["They are fitted to E = −Σ J e·e over pairs of unit vectors, so a positive J favours parallel spins. There are 9 couplings, out to 8.8 Å, which take in those of longer bonds. Of the couplings, 1 is too small to tell from none, and taken as none. The fit misses the energies by 0.00 meV per spin, where those energies span 12 meV per spin.", "All of one atom's couplings add up to: Co +7.28 meV. In such a sum each counts as positive where it favours this order. In the model, parallel spins lie 5.2 meV per spin above this order, with the structure held.", "Cooled in UppASD, the model ends in a spiral or canted state, 0.05 meV per spin below this order. That gain is 1.3% of the cooled state's energy. In that state the Co–Co pairs at 4.72 Å that are opposed in this order have a mean cosine of +0.09, and the Co–Co pairs at 4.72 Å that are parallel in this order have a mean cosine of +0.09.", "In a classical Monte Carlo (UppASD) the cooled state orders at 6.7 K, against 28 K in mean field. Since that state isn't the collinear order that was calculated, neither of its temperatures is given as a value. In two directions or three the order has next to no stiffness against a slow twist, since its couplings are weak there, or cancel. The Monte Carlo's figure then rests on what little holds the order together, and on the shape of the sample that was simulated, so it isn't given as a value. Whether and where the real crystal orders would also depend on quantum fluctuations and on the anisotropy, which is left out."]}, "run_times": {"this_property": ["r²SCAN+U single point, 19 runs (28 atoms, spin-polarised): from 15 s to 78 s (both of those: 18 k-points) on 16 vCPUs, summing to 14 min.", "r²SCAN+U single point, 2 runs (14 atoms, 36 k-points, spin-polarised): 67 to 91 s each on 4 vCPUs (Intel Xeon).", "UppASD, classical Heisenberg Monte Carlo temperature scan with the model's ground state (4 spins and 32 couplings per cell, supercells of some thousands of spins): 62 s on 16 vCPUs (AMD EPYC).", "Together these used 4.1 vCPU-hours."]}}